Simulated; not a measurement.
{"formula": "Hf3Zr3NiSn2", "space_group": "P-62m", "property": "relaxed structure and formation energy", "method": {"name": "r²SCAN", "program": "dft", "known_error": "On alloys and other crystals with few anions or none in our tests, it missed measured formation enthalpies by 0.05 eV per atom and volumes by 1.5% on average. Its competing phases and elements may have used any of our builds. Put on one zero, their energies agreed within 0.13 meV per atom in nine of ten, but about one magnetic run in fifty ended in another state."}, "notes": ["A learned potential took the relaxation's first steps, and DFT finished it. No distortion of lower symmetry was looked for, except any that an order of spins or orbitals brings, so the crystal may be unstable against one.", "The values with spin–orbit coupling rest on a further run, with no atom moved. All the others leave it out.", "The hull is built from a list of measured and predicted phases of these elements, in the same method. Most of those were relaxed by a learned potential and then loosely by DFT, which in a few left the potential's cell as it was.", "In our tests the cohesive energies of 22 transition metals missed by 0.4 eV per atom on average, and a compound carries its elements' errors in proportion.", "The states at the Fermi level are averaged over about 0.1 eV.", "Our list of phases has no other structure of this formula, so none was compared.", "r²SCAN puts grey tin, the reference for Sn, about 0.1 eV per atom too far below white tin, the metal (against the real difference in Mehl et al., arXiv:2010.07168). So a metal's formation energy can be about 0.1 eV too high for each Sn atom, as our fit to measured intermetallics also finds, with a wide scatter. That changes its energy above the hull only where elemental Sn is a competing phase."], "structure": {"cell": {"a": 7.861, "c": 3.551}, "sites": [["Hf", "3f", 0.2395, 0, 0], ["Zr", "3g", 0.6028, 0, 0.5], ["Ni", "1b", 0, 0, 0.5], ["Sn", "2c", "1/3", "2/3", 0]], "relaxed_in": "r²SCAN", "before_relaxation": {"source": "a guess, made by putting other elements into another crystal's structure, and relaxing or resizing it with learned potentials", "space_group": "P-62m", "cell": {"a": 7.854, "c": 3.545}, "sites": [["Hf", "3f", 0.24, 0, 0], ["Zr", "3g", 0.6037, 0, 0.5], ["Ni", "1b", 0, 0, 0.5], ["Sn", "2c", "1/3", "2/3", 0]]}}, "values": {"formation_energy_eV_per_atom": -0.485, "energy_above_hull_meV_per_atom": 0, "cohesive_energy_eV_per_atom": 5.74, "band_gap_eV": 0.0, "states_at_fermi_level_per_eV_per_atom": 0.75, "unenhanced_sommerfeld_coefficient_mJ_per_K2_per_mol_of_atoms": 1.76, "density_g_per_cm3": 9.66, "volume_Å3_per_atom": 21.11, "magnetic_order": "none", "formation_energy_with_spin_orbit_eV_per_atom": -0.488, "band_gap_with_spin_orbit_eV": 0.0, "states_at_fermi_level_with_spin_orbit_per_eV_per_atom": 0.76, "dimensions_of_bonding": 3, "is_polar": false, "nearest_neighbours_Å": {"Hf–Ni": 2.59, "Zr–Sn": 2.99}, "neighbours": {"Hf": "2 Ni at 2.59 Å (87° apart), 2 Sn at 3.06 Å, 6 Zr (4 at 3.25 and 2 at 3.36 Å) and 4 Hf (2 at 3.26 and 2 at 3.55 Å)", "Zr": "4 Sn at 2.99 Å, 1 Ni at 3.12 Å, 6 Hf (4 at 3.25 and 2 at 3.36 Å) and 2 Zr at 3.55 Å", "Ni": "6 Hf at 2.59 Å and 3 Zr at 3.12 Å", "Sn": "6 Zr at 2.99 Å, 3 Hf at 3.06 Å and 2 Sn at 3.55 Å"}, "shortest_distances_of_other_pairs_Å": {"Ni–Ni": 3.55}, "lowest_mixture_of_other_formulas": [{"formula": "Zr5Sn3", "space_group": "P6_3/mcm", "share_of_atoms": 0.533, "formation_energy_eV_per_atom": -0.633, "structure_is_from": "the Materials Project"}, {"formula": "HfNi", "space_group": "Cmcm", "share_of_atoms": 0.2, "formation_energy_eV_per_atom": -0.5, "structure_is_from": "the Materials Project"}, {"formula": "Hf", "share_of_atoms": 0.167}, {"formula": "Hf6NiSn2", "space_group": "P-62m", "share_of_atoms": 0.1, "formation_energy_eV_per_atom": -0.412, "structure_is_from": "Alexandria"}], "energy_above_that_mixture_meV_per_atom": -6}, "notes_on_the_results": {"notes": ["The formation energy is relative to hcp Hf, ω-Zr (lower in r²SCAN than its usual form), ferromagnetic fcc Ni and grey Sn.", "The relaxed crystal is itself among the listed phases, one built by analogy with a form of Hf₃Zr₃NiSb₂.", "No lower state came from starting with parallel or opposed spins."]}, "run_times": {"relaxation_and_ground_state": ["The learned potential PET-OMat, first guess at the structure, which DFT may not use (9 atoms): 9 s on 4 vCPUs (AMD EPYC).", "r²SCAN single point, 9 runs: from 18 s (9 atoms, 250 k-points, light settings) to 1.8 min (18 atoms, 5×5×5 k-mesh, spin-polarised, light settings) on 4 vCPUs (AMD EPYC), summing to 6.0 min.", "r²SCAN single point, 3 runs (18 atoms, spin-polarised, light settings): from 53 s (5×5×5 k-mesh) to 54 s (180 k-points) on 16 vCPUs (AMD EPYC), summing to 2.7 min.", "r²SCAN relaxation (9 atoms, 275 k-points, 6 steps): 39 s on 4 vCPUs (AMD EPYC).", "r²SCAN single point with band energies (9 atoms, 275 k-points, bands at 140 k-points): 21 s on 16 vCPUs (AMD EPYC).", "r²SCAN single point with density of states (9 atoms, 128 k-points, 1,024-point k-mesh for the density of states): 37 s on 4 vCPUs (AMD EPYC).", "r²SCAN+SOC single point with density of states (9 atoms, 128 k-points, 1,024-point k-mesh for the density of states): 37 s on 16 vCPUs (AMD EPYC).", "Together these used 88 vCPU-minutes."]}}